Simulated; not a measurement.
{"formula": "CdZnTe2", "space_group": "R3m", "property": "point defect", "of": {"defect": "Te vacancy", "site": ["Te", "3a", 0, 0, 0.6176]}, "method": {"name": "HSE06 supercell at one k-point, with the atoms held where r²SCAN+rVV10 left them after a search in PBEsol, and corrected for its size", "program": "VASP 6.6.1, with our DFT code for the band gap and the permittivities, and pydefect 0.10.1 for the correction", "known_error": "Seven anion vacancies' levels were 0.5 eV from measured ones on average."}, "notes": ["Charges from +2 to −4 were calculated, in a supercell of 48 atoms whose images lie 11.8 Å apart. There, at one mean-value k-point, away from Γ, VASP relaxed 22 defect structures with PBEsol, and then, with r²SCAN+rVV10, the best at each charge that the defect held. A relaxation stops, often at its first step in the second functional, once it is predicted to gain under 4 meV more in the first or 8 meV in the second, and that gain is counted. One that runs out of steps may have up to 50 meV left. The size correction (after Kumagai and Oba) uses a static permittivity of 10.5 to 10.7 by axis. Of two sites it is on the one that is lowest at a charge of +2, by 0.12 eV in PBEsol. Its other charges were started only there, and on another site its levels may differ.", "Only the nearest neighbours are listed, so longer bonds may be left out.", "The remaining notes are on the crystal's structure and ground state.", "The gap in r²SCAN+rVV10 is typically 20 to 30% too narrow, by our tests.", "With spin–orbit coupling a gap in r²SCAN+rVV10 is usually too narrow, so it needn't be nearer the real one than the gap without."], "caution": "Some of these results are doubtful; see the notes after them.", "structure": {"cell": {"a": 4.446, "c": 21.933}, "sites": [["Cd", "3a", 0, 0, 0], ["Zn", "3a", 0, 0, 0.4977], ["Te", "3a", 0, 0, 0.128], ["Te", "3a", 0, 0, 0.6176]], "relaxed_in": "r²SCAN+rVV10", "starting_structure": "a calculated one from the Alexandria database"}, "values": {"host_band_gap_eV": 1.69, "stable_charges": [2, 0, -2], "transition_levels": [{"charges": "+2/0", "above_valence_band_eV": 0.54, "below_conduction_band_eV": 1.15}, {"charges": "0/-2", "above_valence_band_eV": 1.67, "below_conduction_band_eV": 0.01}]}, "ground_state": {"method": "r²SCAN+rVV10", "program": "our DFT code", "energy_above_hull_meV_per_atom": 21, "magnetic_order": "none"}, "notes_on_the_results": {"notes": ["VASP then ran HSE06 on five of the defect's structures and on the perfect cell, with the atoms held. Those are the states that were stable in r²SCAN or might become so, and the hybrid hasn't tested any other charge. The valence-band top is the perfect cell's highest level, moved by r²SCAN's step from its k-point to the true top, and the gap of 1.7 eV is HSE06's by our DFT code. These values leave out spin–orbit coupling, which narrows the ground state's gap by 0.27 eV.", "As the Fermi level rises through the gap, the defect's charge goes from +2 to 0, then −2. (+2/0) lies 0.54 eV above the valence-band top and 1.15 eV below the conduction-band bottom. It takes more than one electron at once (negative U), and there the charge +1 lies 0.96 eV higher. (0/−2) lies 1.67 eV above the valence-band top and 0.01 eV below the conduction-band bottom. It takes more than one electron at once (negative U), and there the charge −1 lies 0.12 eV higher.", "Counting from the valence-band top, the study from r²SCAN+rVV10's energies, in the same gap, has (+2/0) at 0.32 eV; (0/−2) at 1.53 eV.", "At a charge of +2, its nearest Zn (at first 2.63 Å away) moves about 0.6 Å outwards, and its 3 nearest Cd (at first 2.78 Å away) move about 0.55 Å outwards. At a charge of 0, its nearest Zn (at first 2.63 Å away) moves about 0.6 Å outwards, and its 3 nearest Cd (at first 2.78 Å away) move about 0.75 Å inwards. At a charge of −2, one Cd atom nearby moves 1.7 Å towards the site, and then has 1 Zn at 2.62 Å, 2 Te at 3.02 to 3.06 Å and 2 Cd at 3.11 to 3.27 Å, while one other Cd atom moves 0.9 Å towards the site.", "That near the conduction-band bottom, and at so high a charge, (0/−2) may not lie in the gap at all, given the error of the correction for the cell's size.", "The remaining notes are on the crystal's structure and ground state.", "Another structure of this formula, one from the Materials Project in space group I-42d, lies 18 meV per atom below the crystal."]}, "run_times": {"this_property": ["Our DFT code, r²SCAN single point, 2 runs (4 atoms): 6 s (108 k-points) and 7 s (338 k-points) on 4 vCPUs (AMD EPYC).", "Our DFT code, r²SCAN single point with band energies, 3 runs (4 atoms): from 4 s (108 k-points, bands at 3 k-points) to 15 s (196 k-points, bands at 4 k-points) on 4 vCPUs (AMD EPYC), summing to 27 s.", "Our DFT code, HSE06 single point (4 atoms, 108 k-points): 17 s on 16 vCPUs (AMD EPYC).", "Our DFT code, r²SCAN DFPT Γ-point phonons, permittivity and Born charges with their ground state (4 atoms, 196 k-points, 784-point k-mesh for the density and further k-points of its own for the field's response): 33 s on 16 vCPUs (AMD EPYC).", "pydefect, finite-size charge corrections, 30 runs: 1 to 5 s each on 4 vCPUs, summing to 72 s.", "Its runs, timed or not, include those on the perfect crystal, and the semilocal search for the defect's structures."]}}